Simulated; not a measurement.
{"formula": "Y2AuGe", "space_group": "P2_1/m", "property": "Bader charges", "method": {"name": "r²SCAN, with Bader's analysis of the density", "program": "our DFT code", "known_error": "In our tests on over 100 crystals, our DFT code's and VASP's mean charges of an element differed by 0.01 e in the median, and by about 0.3 e at most, in perchlorates, where our DFT code's match a calculation with all the electrons."}, "notes": ["A Bader charge is not an oxidation state: in a salt it's usually smaller, and in an alloy it also counts how the atoms share the space.", "Our own script averages the atoms' charges, and gives any maximum of the density on a bond between two like atoms of a non-metal or metalloid to those atoms.", "Electrons between the atoms, as in an electride, count as an atom's unless the density has a maximum there.", "The values leave out spin–orbit coupling."], "values": {"mean_charges_e": {"Y": 1.71, "Au": -1.79, "Ge": -1.64}, "mean_basin_volumes_Å3": {"Y": 16.4, "Au": 31.9, "Ge": 30.3}}, "structure": {"cell": {"a": 5.841, "b": 4.294, "c": 8.077, "beta": 110.23}, "sites": [["Y", "2e", 0.2209, 0.25, 0.4279], ["Y", "2e", 0.2221, 0.25, 0.932], ["Au", "2e", 0.6717, 0.25, 0.7931], ["Ge", "2e", 0.669, 0.25, 0.2924]], "relaxed_in": "r²SCAN", "starting_structure": "a calculated one from the Alexandria database"}, "ground_state": {"method": "r²SCAN", "program": "our DFT code", "energy_above_hull_meV_per_atom": 29, "magnetic_order": "none"}, "notes_on_the_results": {"notes": ["The remaining notes are on the crystal's structure and ground state.", "The crystal lies 29 meV per atom above another structure of this formula, one from OQMD in space group Amm2."]}, "run_times": {"this_property": ["Our DFT code, r²SCAN single point with Bader charges (8 atoms, 490 k-points): 13 s on 16 vCPUs (AMD EPYC)."]}}